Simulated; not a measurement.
{"formula": "P2NHF4", "space_group": "P2_1/c", "property": "refractive index and optical absorption", "method": {"name": "r²SCAN+rVV10 by independent particles, moved to HSE06's gap, without excitons, local fields, phonons or spin–orbit coupling", "program": "dft", "known_error": "In our tests on three crystals of molecules or rare-gas atoms the refractive index was 6 to 9% too high, partly because their relaxed cells are denser than the measured ones."}, "notes": ["Local fields, which are strong in a molecule or a molecular ion, would lower the index most along its bonds, and can halve the birefringence.", "The onsets rest on HSE06's gap, which is too narrow in such crystals, and leave out excitons, which lower a real edge and so take back much of that error, or reverse it. In our two tests, that gap lay 0.3 and 0.4 eV above the measured edge of absorption.", "The remaining notes are on the crystal's structure and ground state.", "In a crystal of molecules, the gap in r²SCAN+rVV10 was typically 35 to 45% narrower than by G₀W₀ in our tests."], "values": {"refractive_index_at_long_wavelengths": 1.58, "electronic_permittivity": 2.5, "refractive_index_at_589_nm": 1.6, "refractive_index_at_589_nm_by_polarisation": {"at 49° from a": 1.56, "along b": 1.59, "at 18° from c": 1.66}, "birefringence_at_long_wavelengths": 0.091, "birefringence_at_589_nm": 0.101, "abbe_number": 41, "onset_of_direct_absorption_at_1_per_μm_eV": 6.2, "onset_above_band_gap_eV": 0.15, "onset_of_direct_absorption_at_10_per_μm_eV": 6.46, "direct_absorption_at_589_nm_per_μm": 0, "efficiency_of_an_ideal_solar_cell_0.5_μm_thick_by_direct_absorption_percent": 0.0}, "structure": {"cell": {"a": 8.262, "b": 4.557, "c": 13.632, "beta": 121.12}, "sites": [["P", "4e", 0.1944, 0.0822, 0.3483], ["P", "4e", 0.2117, 0.6643, 0.6572], ["N", "4e", 0.3075, 0.6186, 0.7993], ["H", "4e", 0.4336, 0.7161, 0.8556], ["F", "4e", 0.1821, 0.6479, 0.932], ["F", "4e", 0.2411, 0.4892, 0.1557], ["F", "4e", 0.3701, 0.2559, 0.448], ["F", "4e", 0.3915, 0.5823, 0.6483]], "relaxed_in": "r²SCAN+rVV10", "starting_structure": "a measured one from the Crystallography Open Database"}, "ground_state": {"method": "r²SCAN+rVV10", "program": "dft", "energy_above_hull_meV_per_atom": 132, "magnetic_order": "none"}, "notes_on_the_results": {"notes": ["Every transition is moved up by 1.02 eV, which makes the least direct gap 6.05 eV, as in HSE06. That is also its band gap.", "The transition across r²SCAN+rVV10's least direct gap, at Γ, is forbidden or nearly so: its Kane energy 2|p|²/m is under 0.01 eV. The first transition at that point whose mean Kane energy is 1 eV or more lies 0.57 eV higher.", "Some polarisation reaches 1 per μm at 6.19 eV, and at 6.33 eV all of them do, a spread of 0.14 eV. The first polarisation lies at 17° from c and the last at 49° from a, 89° apart.", "Up to 13 eV, the mean ε₂, smoothed by 0.1 eV, has peaks of 3.3 at 6.7 eV, 3.5 at 7.9 eV and 1.5 at 11.8 eV.", "The remaining notes are on the crystal's structure and ground state.", "Its volume ends 10% smaller than in the measured structure from which it began. The calculation leaves out thermal and zero-point expansion."]}, "run_times": {"this_property": ["HSE06 single point with band energies (32 atoms, 18 k-points, bands at 8 k-points): 21 s on 16 vCPUs (Intel Xeon).", "r²SCAN+rVV10 single point with independent-particle optics (32 atoms, 36 k-points, 18-point k-mesh for the optics, 183 bands, k·p interpolation between the k-points): 21 s on 16 vCPUs (Intel Xeon).", "r²SCAN+rVV10 single point with independent-particle optics (32 atoms, 36 k-points, 1 k-point for the optics, 60 empty bands): 15 s on 16 vCPUs (Intel Xeon).", "Together these used 15 vCPU-minutes."]}}